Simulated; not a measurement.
{"formula": "HfSiO4", "space_group": "I4_1/amd", "property": "a dopant's or impurity's charge states, levels and formation energy", "of": {"defect": "Rh on Hf's site"}, "series": ["Guests on Hf's site in HfSiO4 (I4_1/amd)", "Rh on Hf's site in different crystals"], "results": {"r²SCAN": {"method": {"name": "r²SCAN supercell at one k-point, searched from several starting structures in PBEsol, corrected for its size, and set against HSE06's band edges, with the energies of the states that are stable or nearly so from a larger supercell of 252 atoms", "program": "VASP 6.6.1 for the supercells and the alignment of the band edges, and our DFT code for the host's permittivities, gap in HSE06 and competing phases, with our own scripts for the search, the relaxations and the size correction", "known_error": "As it's run here, against 33 measured levels of 4d and 5d metals on a site (21 in Si or Ge), this method was 0.18 eV off on average, or 14% of the gap (35% at worst), and mostly too high, where guessing mid-gap is 26% off. Any that it didn't find in the gap (5) count as at its edge. That passed our mark. The tests of the method as it's run here weren't blind: the calculation, and our rules for which values count, were refined after results on those cases had been seen, though nothing was fitted to them. Formation energies were checked only for 8 interstitial 3d metals in Si, and were 0.43 eV (16%) from measured ones on average, and mostly too low.", "formation_energies": "They are VASP's, all lowered by 0.21 eV, which is our DFT code's difference from it on single points at a charge of −1, each with its own elements. That is because VASP's PAW files here are lighter. At a charge of −5 the shifted energy still lies about 0.15 eV below our DFT code's."}, "values": {"host_band_gap_in_HSE06_eV": 7.25, "stable_charges": [2, 1, 0, -1, -2, -3, -4, -5], "further_charges_may_be_stable": true, "transition_levels": [{"charges": "+2/+1", "above_valence_band_eV": 0.63, "below_conduction_band_eV": 6.62}, {"charges": "+1/0", "above_valence_band_eV": 1.13, "below_conduction_band_eV": 6.12}, {"charges": "0/-1", "below_conduction_band_eV": 5.21}, {"charges": "-1/-2", "above_valence_band_eV": 4.27, "below_conduction_band_eV": 2.97}, {"charges": "-2/-3", "above_valence_band_eV": 5.64, "below_conduction_band_eV": 1.6}, {"charges": "-3/-4", "above_valence_band_eV": 6.47, "below_conduction_band_eV": 0.77}, {"charges": "-4/-5", "above_valence_band_eV": 6.62, "below_conduction_band_eV": 0.63}], "formation_energy_with_fermi_level_at_valence_band_top_eV": {"+3": 2.17, "+2": 1.85, "+1": 2.48, "0": 3.61, "-1": 5.65, "-2": 9.92, "-3": 15.56, "-4": 22.03, "-5": 28.65}, "growth_for_these_energies": {"favours_the_defect": "most", "chemical_potentials_from_elements_at_0_K_eV": {"Rh": -0.69, "Hf": -9.45}, "in_equilibrium_with": ["solid RhO₂ from the Materials Project", "solid SiO₂ from the Materials Project"]}, "unpaired_electrons": {"+2": 3, "+1": 2, "0": 1, "-1": 0, "-2": null, "-3": 2, "-4": 1, "-5": 0}, "capture_of_a_carrier": {"charge_before": 0, "captures": "electron", "zero_phonon_line_eV": 5.21, "relaxation_energy_eV": 0.73, "mean_phonon_energy_meV": 93, "huang_rhys_factor": 7.8, "classical_barrier_to_nonradiative_capture_eV": 6.84, "emission_peak_if_radiative_eV": 4.48, "emission_width_at_300_K_eV": 0.63}}, "bader_charges": {"method": "Bader's partition of r²SCAN's density in our DFT code, on VASP's structures and spins, in units of e. They are usually much smaller than formal charges.", "by_the_cell's_charge": {"+2": {"guest": 1.9, "atom_that_it_replaces": 2.81, "nearest_neighbours": [{"element": "O", "count": 6, "mean_charge": -1.29, "in_the_perfect_crystal": -1.53}]}, "+1": {"guest": 1.89, "atom_that_it_replaces": 2.81, "nearest_neighbours": [{"element": "O", "count": 6, "mean_charge": -1.31, "in_the_perfect_crystal": -1.53}]}, "0": {"guest": 1.74, "atom_that_it_replaces": 2.81, "nearest_neighbours": [{"element": "O", "count": 6, "mean_charge": -1.37, "in_the_perfect_crystal": -1.53}]}, "−1": {"guest": 1.5, "atom_that_it_replaces": 2.81, "nearest_neighbours": [{"element": "O", "count": 6, "mean_charge": -1.43, "in_the_perfect_crystal": -1.53}]}, "−2": {"guest": 1.3, "atom_that_it_replaces": 2.81, "nearest_neighbours": [{"element": "O", "count": 8, "mean_charge": -1.52, "in_the_perfect_crystal": -1.53}]}, "−3": {"guest": 0.77, "atom_that_it_replaces": 2.81, "nearest_neighbours": [{"element": "Si", "count": 1, "mean_charge": 3.3, "in_the_perfect_crystal": 3.32}, {"element": "O", "count": 6, "mean_charge": -1.53, "in_the_perfect_crystal": -1.53}]}, "−4": {"guest": 0.16, "atom_that_it_replaces": 2.81, "nearest_neighbours": [{"element": "Si", "count": 1, "mean_charge": 3.12, "in_the_perfect_crystal": 3.32}, {"element": "O", "count": 5, "mean_charge": -1.5, "in_the_perfect_crystal": -1.53}]}, "−5": {"guest": -0.33, "atom_that_it_replaces": 2.81, "nearest_neighbours": [{"element": "Si", "count": 1, "mean_charge": 3.03, "in_the_perfect_crystal": 3.32}, {"element": "O", "count": 2, "mean_charge": -1.5, "in_the_perfect_crystal": -1.53}]}}}, "second_code": {"method": "Our DFT code repeated the stable states in r²SCAN as single points on VASP's structures and spins, with its own PAW files and its own energies of the elements. It then searched each for a lower electronic state, with the spin free and the atoms held. The structures, the band edges, any change in a larger supercell and any hydrogen-like estimate are taken from the first calculation, so those aren't checked.", "levels_above_valence_band": {"(+2/+1)": {"VASP_eV": 0.63, "dft_eV": 0.66, "difference_as_percent_of_the_gap": 0.4}, "(+1/0)": {"VASP_eV": 1.13, "dft_eV": 1.18, "difference_as_percent_of_the_gap": 0.7}, "(0/−1)": {"dft_eV": 2.1, "difference_as_percent_of_the_gap": 0.9}, "(−1/−2)": {"VASP_eV": 4.27, "dft_eV": 4.32, "difference_as_percent_of_the_gap": 0.6}, "(−2/−3)": {"VASP_eV": 5.64, "dft_eV": 5.66, "difference_as_percent_of_the_gap": 0.2}, "(−3/−4)": {"VASP_eV": 6.47, "dft_eV": 6.52, "difference_as_percent_of_the_gap": 0.6}, "(−4/−5)": {"VASP_eV": 6.62, "dft_eV": 6.67, "difference_as_percent_of_the_gap": 0.7}}, "formation_energy_from_the_elements_in_mid_gap": {"VASP_eV": 11.0, "dft_eV": 10.79, "difference_as_percent": -2.0}, "search_by_charge": {"+2": "It found no state more than 0.05 eV lower.", "+1": "It found no state more than 0.05 eV lower.", "0": "It found no state more than 0.05 eV lower.", "−1": "It found no state more than 0.05 eV lower.", "−2": "It found no state more than 0.05 eV lower.", "−3": "It found no state more than 0.05 eV lower.", "−4": "It found no state more than 0.05 eV lower.", "−5": "It found no state more than 0.05 eV lower."}}, "g0w0": {"method": "Our DFT code ran G₀W₀ from r²SCAN, without spin–orbit coupling, on the host's own cell, with a k-mesh of 3×3×3, and on the defect's closed shells, with the supercell's 96 sites and one k-point. A closed shell's quasiparticle gives the level with the atoms held, and our own code corrects that for the cell's size, taking its charge as a point. VASP's energy of the relaxation that follows is added where an electron leaves, and subtracted where one arrives. A level that takes several electrons at once is the mean of its steps. These levels weren't converged in the cell's size or checked against measurements, and a d or f level can depend strongly on the functional from which G₀W₀ starts.", "host's_gap_eV": 8.12, "levels": {"(0/−1)": {"r²SCAN's_level_as_percent_of_HSE06's_gap": 28, "G₀W₀'s_level_above_its_valence_band_eV": 2.26, "as_percent_of_its_gap": 28, "steps": [{"from_charge": -1, "to_charge": 0, "G₀W₀'s_level_with_the_atoms_held_eV": 1.6, "r²SCAN's_relaxation_energy_eV": 0.66}]}, "(−4/−5)": {"r²SCAN's_level_as_percent_of_HSE06's_gap": 91, "G₀W₀'s_level_above_its_valence_band_eV": 7.19, "as_percent_of_its_gap": 89, "steps": [{"from_charge": -5, "to_charge": -4, "G₀W₀'s_level_with_the_atoms_held_eV": 5.41, "change_in_a_larger_supercell_eV": -0.16}]}}}}, "HSE06": {"method": {"name": "HSE06 supercell at one k-point, with the atoms relaxed from where r²SCAN left them after a search in PBEsol, and also from where the other hybrid did, and corrected for its size, with r²SCAN's changes of energy in a larger supercell of 252 atoms", "program": "Our DFT code, after the semilocal runs in VASP 6.6.1, with our own scripts for the search, the relaxations and the size correction", "known_error": "As it's run here, against 33 measured levels of 4d and 5d metals on a site (21 in Si or Ge), this method was 0.12 eV off on average, or 10% of the gap (32% at worst), and mostly too high, where guessing mid-gap is 26% off. Any that it didn't find in the gap (6) count as at its edge. That passed our mark. The tests of the method as it's run here weren't blind: the calculation, and our rules for which values count, were refined after results on those cases had been seen, though nothing was fitted to them."}, "values": {"host_band_gap_eV": 7.25, "stable_charges": [3, 1, 0, -1, -2, -3, -4, -5], "further_charges_may_be_stable": true, "transition_levels": [{"charges": "+3/+1", "above_valence_band_eV": 0.38, "below_conduction_band_eV": 6.87}, {"charges": "+1/0", "above_valence_band_eV": 0.64, "below_conduction_band_eV": 6.61}, {"charges": "0/-1", "above_valence_band_eV": 1.74, "below_conduction_band_eV": 5.51}, {"charges": "-1/-2", "above_valence_band_eV": 4.24, "below_conduction_band_eV": 3.01}, {"charges": "-2/-3", "above_valence_band_eV": 5.73, "below_conduction_band_eV": 1.52}, {"charges": "-3/-4", "above_valence_band_eV": 6.76, "below_conduction_band_eV": 0.48}, {"charges": "-4/-5", "above_valence_band_eV": 6.77, "below_conduction_band_eV": 0.48}], "capture_of_a_carrier": {"charge_before": -2, "captures": "hole", "zero_phonon_line_eV": 4.24, "relaxation_energy_eV": 1.38, "mean_phonon_energy_meV": 66, "huang_rhys_factor": 21.0, "classical_barrier_to_nonradiative_capture_eV": 1.47, "emission_peak_if_radiative_eV": 2.85, "emission_width_at_300_K_eV": 0.77}}}, "DD-RSH-CAM": {"method": {"name": "DD-RSH-CAM supercell at one k-point, with the atoms relaxed from where r²SCAN left them after a search in PBEsol, and also from where the other hybrid did, and corrected for its size, with r²SCAN's changes of energy in a larger supercell of 252 atoms", "program": "Our DFT code, after the semilocal runs in VASP 6.6.1, with our own scripts for the search, the relaxations and the size correction", "known_error": "As it's run here, against 31 measured levels of 4d and 5d metals on a site (21 in Si or Ge), this method was 0.17 eV off on average, or 13% of the gap (32% at worst), and mostly too high, where guessing mid-gap is 25% off. Any that it didn't find in the gap (6) count as at its edge. That passed our mark. It gave no value for 2 more. The tests of the method as it's run here weren't blind: the calculation, and our rules for which values count, were refined after results on those cases had been seen, though nothing was fitted to them."}, "values": {"host_band_gap_eV": 8.89, "stable_charges": [3, 2, 0, -1, -2, -3, -5], "further_charges_may_be_stable": true, "transition_levels": [{"charges": "+3/+2", "above_valence_band_eV": 1.3, "below_conduction_band_eV": 7.59}, {"charges": "+2/0", "above_valence_band_eV": 1.44, "below_conduction_band_eV": 7.45}, {"charges": "0/-1", "above_valence_band_eV": 2.37, "below_conduction_band_eV": 6.53}, {"charges": "-1/-2", "above_valence_band_eV": 4.53, "below_conduction_band_eV": 4.37}, {"charges": "-2/-3", "above_valence_band_eV": 6.98, "below_conduction_band_eV": 1.92}, {"charges": "-3/-5", "above_valence_band_eV": 8.33, "below_conduction_band_eV": 0.56}], "capture_of_a_carrier": {"charge_before": 0, "captures": "electron", "zero_phonon_line_eV": 6.53, "relaxation_energy_eV": 0.9, "mean_phonon_energy_meV": 99, "huang_rhys_factor": 9.0, "classical_barrier_to_nonradiative_capture_eV": 8.85, "emission_peak_if_radiative_eV": 5.63, "emission_width_at_300_K_eV": 0.72}}}}, "formation_energy_from_the_elements_in_mid_gap": {"about": "The guest comes from its element at 0 K, and any atom that it replaces returns to its own, so no compound limits their chemical potentials. The Fermi level is in the middle of HSE06's gap, and each method has its own lowest charge there. The elements have r²SCAN's structures and magnetic orders in each method, but for weak moments and moves worth under 0.05 eV, and any change that r²SCAN found in a larger supercell is added in each. Unless it's noted otherwise, the r²SCAN and rev-vdW-DF2 values are VASP's, shifted by our DFT code's difference from it on single points in r²SCAN. The HSE06 value comes from the same code and supercells as its levels, with no dispersion forces. The rev-vdW-DF2 value comes from single points in VASP on r²SCAN's structures and spins, at each charge within 0.5 eV of the lowest in r²SCAN. HSE06's and rev-vdW-DF2's formation energies haven't been checked against measurements. HSE06's value rests on elemental Hf and Rh, and a hybrid is poorly suited to a metal with partly filled d bands. The shift of VASP's values is 0.21 eV downwards.", "r²SCAN": {"program": "VASP, shifted towards our DFT code", "charge": -1, "energy_eV": 10.79}, "HSE06": {"program": "our DFT code", "charge": -1, "energy_eV": 10.26, "by_charge_with_fermi_level_at_valence_band_top_eV": {"+3": 10.75, "+1": 11.51, "0": 12.15, "−1": 13.88, "−2": 18.12, "−3": 23.85, "−4": 30.61, "−5": 37.38}}, "rev-vdW-DF2": {"program": "VASP, shifted towards our DFT code", "charge": -1, "energy_eV": 10.62}, "agreement": {"on_the_sign": "they agree", "spread_eV": 0.53, "spread_as_percent_of_the_mean_size": 5}}, "explaining_quantities": {"about": "These are for the first supercell, and the charges that came out stable, except those whose energy is only an estimate. Each functional relaxes from the last one's structure, and stops once it's predicted to gain under 8 meV more (16 in r²SCAN, after its first step), so distances may be a few hundredths of an Å off its own minimum, or still the last one's. One k-point can split bonds that should be equal, by as much as 6% for a soft centre in a narrow gap, and so a splitting of that size doesn't show a real distortion. A guest's move off its site may be false too. Orbitals are Kohn–Sham ones at the supercell's one k-point, which misses the band edges, and count from that functional's own valence-band top with no correction for the cell's charge, so they aren't transition levels. The nearest atoms needn't all be bonded.", "host_band_edges_on_r²SCAN's_structure_with_the_mean_potentials_aligned": {"r²SCAN": {"valence_band_top_eV": 0.0, "conduction_band_bottom_eV": 5.95}, "HSE06": {"valence_band_top_eV": -0.82, "conduction_band_bottom_eV": 6.43}}, "host_static_permittivity_in_r²SCAN_principal_values": [11.6, 11.6, 11.6], "r²SCAN": {"moments_and_shares": "within VASP's atomic spheres", "nearest_atoms_of_the_replaced_atom_Å": {"O": [2.11, 2.11, 2.11, 2.11, 2.26, 2.26, 2.26, 2.26]}, "by_charge": {"+2": {"nearest_atoms_Å": {"O": [2.01, 2.01, 2.01, 2.01, 2.08, 2.08, 2.63, 2.66]}, "guest_off_its_site_Å": 0.3, "largest_move_of_a_host_atom_Å": 0.14, "the_cell's_moment_μB": 3, "moment_on_the_guest_μB": 1.19, "highest_filled_orbital": {"eV": -0.03, "percent_on_the_guest": 1}, "lowest_empty_orbital": {"eV": 0.2, "percent_on_the_guest": 16}}, "+1": {"nearest_atoms_Å": {"O": [2.0, 2.0, 2.01, 2.01, 2.09, 2.09, 2.68, 2.74]}, "guest_off_its_site_Å": 0.34, "largest_move_of_a_host_atom_Å": 0.18, "the_cell's_moment_μB": 2, "moment_on_the_guest_μB": 1.11, "highest_filled_orbital": {"eV": 0.17, "percent_on_the_guest": 12}, "lowest_empty_orbital": {"eV": 0.41, "percent_on_the_guest": 50}}, "0": {"nearest_atoms_Å": {"O": [1.97, 1.97, 1.99, 1.99, 2.18, 2.88], "Si": [2.64]}, "guest_off_its_site_Å": 0.46, "largest_move_of_a_host_atom_Å": 0.22, "the_cell's_moment_μB": 1, "moment_on_the_guest_μB": 0.65, "highest_filled_orbital": {"eV": 0.37, "percent_on_the_guest": 63}, "lowest_empty_orbital": {"eV": 0.95, "percent_on_the_guest": 64}}, "-1": {"nearest_atoms_Å": {"O": [2.01, 2.01, 2.06, 2.06, 2.21, 2.22, 2.88], "Si": [2.63]}, "guest_off_its_site_Å": 0.45, "largest_move_of_a_host_atom_Å": 0.23, "the_cell's_moment_μB": 0, "highest_filled_orbital": {"eV": 1.26, "percent_on_the_guest": 72}, "lowest_empty_orbital": {"eV": 3.33, "percent_on_the_guest": 69}}, "-2": {"is_settled": false, "nearest_atoms_Å": {"O": [2.21, 2.21, 2.22, 2.22, 2.32, 2.32, 2.62, 2.62]}, "guest_off_its_site_Å": 0.16, "largest_move_of_a_host_atom_Å": 0.23, "the_cell's_moment_μB": 3, "moment_on_the_guest_μB": 2.55, "highest_filled_orbital": {"eV": 2.6, "percent_on_the_guest": 71}, "lowest_empty_orbital": {"eV": 3.96, "percent_on_the_guest": 85}}, "-3": {"nearest_atoms_Å": {"O": [2.2, 2.2, 2.27, 2.34, 2.38, 2.41, 2.85], "Si": [2.6]}, "guest_off_its_site_Å": 0.38, "largest_move_of_a_host_atom_Å": 0.42, "the_cell's_moment_μB": 2, "moment_on_the_guest_μB": 1.79, "highest_filled_orbital": {"eV": 4.11, "percent_on_the_guest": 78}, "lowest_empty_orbital": {"eV": 5.94, "percent_on_the_guest": 3}}, "-4": {"nearest_atoms_Å": {"O": [2.2, 2.2, 2.28, 2.66, 2.85], "Si": [2.28], "Hf": [3.01]}, "guest_off_its_site_Å": 0.71, "largest_move_of_a_host_atom_Å": 1.3, "the_cell's_moment_μB": 1, "moment_on_the_guest_μB": 1.02, "highest_filled_orbital": {"eV": 3.95, "percent_on_the_guest": 76}, "lowest_empty_orbital": {"eV": 5.77, "percent_on_the_guest": 29}}, "-5": {"nearest_atoms_Å": {"O": [2.27, 2.52, 2.56, 2.89, 2.9], "Si": [2.2], "Hf": [2.56]}, "guest_off_its_site_Å": 1.39, "largest_move_of_a_host_atom_Å": 1.41, "the_cell's_moment_μB": 0, "highest_filled_orbital": {"eV": 3.61, "percent_on_the_guest": 81}, "lowest_empty_orbital": {"eV": 5.84, "percent_on_the_guest": 40}}}}, "HSE06": {"moments_and_shares": "Hirshfeld's and Voronoi's, in our DFT code", "nearest_atoms_of_the_replaced_atom_Å": {"O": [2.12, 2.12, 2.12, 2.12, 2.26, 2.26, 2.26, 2.26]}, "by_charge": {"+3": {"nearest_atoms_Å": {"O": [1.88, 1.89, 1.91, 1.97, 1.99, 2.14, 2.75], "Si": [2.64]}, "guest_off_its_site_Å": 0.48, "largest_move_of_a_host_atom_Å": 1.05, "the_cell's_moment_μB": 2, "moment_on_the_guest_μB": 1.06, "highest_filled_orbital": {"eV": -0.01, "percent_on_the_guest": 0}, "lowest_empty_orbital": {"eV": 0.98, "percent_on_the_guest": 52}}, "+1": {"nearest_atoms_Å": {"O": [1.96, 1.97, 1.97, 1.98, 2.07, 2.08, 2.66], "Si": [2.73]}, "guest_off_its_site_Å": 0.36, "largest_move_of_a_host_atom_Å": 0.2, "the_cell's_moment_μB": 2, "moment_on_the_guest_μB": 1.14, "highest_filled_orbital": {"eV": 0.25, "percent_on_the_guest": 3}, "lowest_empty_orbital": {"eV": 1.29, "percent_on_the_guest": 47}}, "0": {"nearest_atoms_Å": {"O": [1.97, 1.97, 2.89], "Si": [2.62]}, "guest_off_its_site_Å": 0.48, "largest_move_of_a_host_atom_Å": 0.21, "the_cell's_moment_μB": 1, "moment_on_the_guest_μB": 0.68, "highest_filled_orbital": {"eV": 0.26, "percent_on_the_guest": 2}, "lowest_empty_orbital": {"eV": 2.15, "percent_on_the_guest": 60}}, "-1": {"nearest_atoms_Å": {"O": [1.98, 1.98, 2.04, 2.04, 2.22, 2.23, 2.89], "Si": [2.61]}, "guest_off_its_site_Å": 0.47, "largest_move_of_a_host_atom_Å": 0.23, "the_cell's_moment_μB": 0, "highest_filled_orbital": {"eV": 1.03, "percent_on_the_guest": 55}, "lowest_empty_orbital": {"eV": 4.94, "percent_on_the_guest": 63}}, "-2": {"nearest_atoms_Å": {"O": [2.06, 2.06, 2.22, 2.22, 2.25, 2.27, 2.83], "Si": [2.69]}, "guest_off_its_site_Å": 0.36, "largest_move_of_a_host_atom_Å": 0.27, "the_cell's_moment_μB": 1, "moment_on_the_guest_μB": 0.83, "highest_filled_orbital": {"eV": 2.7, "percent_on_the_guest": 62}, "lowest_empty_orbital": {"eV": 6.02, "percent_on_the_guest": 67}}, "-3": {"nearest_atoms_Å": {"O": [2.21, 2.21, 2.31, 2.31, 2.34, 2.35, 2.88], "Si": [2.59]}, "guest_off_its_site_Å": 0.41, "largest_move_of_a_host_atom_Å": 0.41, "the_cell's_moment_μB": 2, "moment_on_the_guest_μB": 1.72, "highest_filled_orbital": {"eV": 4.18, "percent_on_the_guest": 70}, "lowest_empty_orbital": {"eV": 7.22, "percent_on_the_guest": 0}}, "-4": {"nearest_atoms_Å": {"O": [2.27, 2.66, 2.85], "Si": [2.26], "Hf": [3.04]}, "guest_off_its_site_Å": 0.72, "largest_move_of_a_host_atom_Å": 1.29, "the_cell's_moment_μB": 1, "moment_on_the_guest_μB": 0.93, "highest_filled_orbital": {"eV": 4.08, "percent_on_the_guest": 67}, "lowest_empty_orbital": {"eV": 7.13, "percent_on_the_guest": 13}}, "-5": {"nearest_atoms_Å": {"O": [2.28, 2.51, 2.58, 2.87, 2.88], "Si": [2.18], "Hf": [2.57]}, "guest_off_its_site_Å": 1.39, "largest_move_of_a_host_atom_Å": 1.4, "the_cell's_moment_μB": 0, "highest_filled_orbital": {"eV": 3.8, "percent_on_the_guest": 64}, "lowest_empty_orbital": {"eV": 7.24, "percent_on_the_guest": 15}}}}, "DD-RSH-CAM": {"moments_and_shares": "Hirshfeld's and Voronoi's, in our DFT code", "nearest_atoms_of_the_replaced_atom_Å": {"O": [2.13, 2.13, 2.13, 2.13, 2.26, 2.26, 2.26, 2.26]}, "by_charge": {"+3": {"nearest_atoms_Å": {"O": [1.85, 1.87, 1.88, 1.95, 1.99, 2.14, 2.75], "Si": [2.63]}, "guest_off_its_site_Å": 0.5, "largest_move_of_a_host_atom_Å": 1.09, "the_cell's_moment_μB": 2, "moment_on_the_guest_μB": 1.19, "highest_filled_orbital": {"eV": 0.01, "percent_on_the_guest": 0}, "lowest_empty_orbital": {"eV": 2.68, "percent_on_the_guest": 56}}, "+2": {"nearest_atoms_Å": {"O": [1.92, 1.92, 1.96, 1.96, 2.16, 2.16, 2.89], "Si": [2.61]}, "guest_off_its_site_Å": 0.47, "largest_move_of_a_host_atom_Å": 0.24, "the_cell's_moment_μB": 3, "moment_on_the_guest_μB": 0.79, "highest_filled_orbital": {"eV": 0.02, "percent_on_the_guest": 0}, "lowest_empty_orbital": {"eV": 3.15, "percent_on_the_guest": 3}}, "0": {"nearest_atoms_Å": {"O": [1.92, 1.92, 1.95, 1.95, 2.21, 2.22, 2.9], "Si": [2.62]}, "guest_off_its_site_Å": 0.49, "largest_move_of_a_host_atom_Å": 0.21, "the_cell's_moment_μB": 1, "moment_on_the_guest_μB": 0.78, "highest_filled_orbital": {"eV": 0.25, "percent_on_the_guest": 0}, "lowest_empty_orbital": {"eV": 3.94, "percent_on_the_guest": 66}}, "-1": {"nearest_atoms_Å": {"O": [1.97, 1.97, 2.04, 2.04, 2.25, 2.25, 2.89], "Si": [2.61]}, "guest_off_its_site_Å": 0.47, "largest_move_of_a_host_atom_Å": 0.23, "the_cell's_moment_μB": 0, "highest_filled_orbital": {"eV": 0.66, "percent_on_the_guest": 45}, "lowest_empty_orbital": {"eV": 6.8, "percent_on_the_guest": 64}}, "-2": {"nearest_atoms_Å": {"O": [2.16, 2.23, 2.23, 2.29, 2.35, 2.35, 2.43, 2.69]}, "guest_off_its_site_Å": 0.15, "largest_move_of_a_host_atom_Å": 0.29, "the_cell's_moment_μB": 3, "moment_on_the_guest_μB": 2.55, "highest_filled_orbital": {"eV": 1.99, "percent_on_the_guest": 72}, "lowest_empty_orbital": {"eV": 7.97, "percent_on_the_guest": 78}}, "-3": {"nearest_atoms_Å": {"O": [2.24, 2.24, 2.31, 2.32, 2.36, 2.37, 2.84], "Si": [2.69]}, "guest_off_its_site_Å": 0.34, "largest_move_of_a_host_atom_Å": 0.37, "the_cell's_moment_μB": 2, "moment_on_the_guest_μB": 1.77, "highest_filled_orbital": {"eV": 4.49, "percent_on_the_guest": 81}, "lowest_empty_orbital": {"eV": 8.84, "percent_on_the_guest": 0}}, "-5": {"nearest_atoms_Å": {"O": [2.31, 2.53, 2.56, 2.87, 2.91], "Hf": [2.55]}, "guest_off_its_site_Å": 1.4, "largest_move_of_a_host_atom_Å": 1.42, "the_cell's_moment_μB": 0, "highest_filled_orbital": {"eV": 4.04, "percent_on_the_guest": 59}, "lowest_empty_orbital": {"eV": 8.9, "percent_on_the_guest": 7}}}}}, "structure": {"host": {"relaxed_in": "r²SCAN", "relaxed_by": "our DFT code", "origin_choice": 2, "cell": {"a": 6.581, "c": 5.971}, "sites": [["Hf", "4a", 0, 0.75, 0.125], ["Si", "4b", 0, 0.25, 0.375], ["O", "16h", 0, 0.0654, 0.1948]], "starting_structure": "a measured one from the Crystallography Open Database"}, "defect_in_r²SCAN": {"supercell_vectors_Å": [[6.581, -6.581, 5.971], [6.581, 6.581, 5.971], [-6.581, -6.581, 5.971]], "the_16_nearest_atoms_from_the_guest_by_charge_Å": {"+2": [["O", 1.19, 0.01, 1.62], ["O", -1.19, 0.0, 1.61], ["O", 0.0, -2.01, 0.09], ["O", 0.0, 2.01, 0.08], ["O", 1.96, 0.0, -0.69], ["O", -1.96, 0.01, -0.69], ["O", 0.0, -1.25, -2.31], ["O", 0.0, 1.28, -2.33], ["Si", 0.0, 0.0, 2.76], ["Si", 0.0, 0.0, -3.32], ["Si", 0.0, -3.25, 1.2], ["Si", 0.0, 3.26, 1.2], ["Hf", 3.36, 0.01, 1.2], ["Hf", -3.36, 0.0, 1.2], ["Si", 3.21, 0.0, -1.8], ["Si", -3.21, 0.0, -1.8]], "+1": [["O", 0.0, -1.99, 0.07], ["O", 1.19, 0.01, 1.61], ["O", 0.0, 2.0, 0.07], ["O", -1.2, 0.01, 1.61], ["O", 1.96, 0.01, -0.71], ["O", -1.97, 0.01, -0.71], ["O", 0.0, -1.27, -2.36], ["O", 0.0, 1.33, -2.4], ["Si", 0.0, 0.01, 2.75], ["Si", 0.0, 0.02, -3.32], ["Si", 0.0, -3.25, 1.17], ["Si", 0.0, 3.26, 1.17], ["Hf", 3.35, 0.01, 1.16], ["Hf", -3.36, 0.01, 1.16], ["Si", 3.2, 0.01, -1.83], ["Si", -3.2, 0.01, -1.83]], "0": [["O", 1.23, 0.0, 1.54], ["O", -1.23, 0.0, 1.54], ["O", 0.0, -1.99, -0.02], ["O", 0.0, 1.99, -0.02], ["O", 2.01, 0.0, -0.85], ["O", -2.02, 0.0, -0.84], ["Si", 0.0, 0.0, 2.64], ["O", 0.0, -1.33, -2.56], ["O", 0.0, 1.33, -2.56], ["Si", 0.0, -3.26, 1.05], ["Si", 0.0, 3.26, 1.05], ["Si", 0.0, 0.0, -3.44], ["Hf", 3.33, 0.0, 1.01], ["Hf", -3.34, 0.0, 1.02], ["Si", 3.21, 0.0, -1.95], ["Si", -3.22, 0.0, -1.95]], "-1": [["O", 1.25, 0.0, 1.57], ["O", -1.25, 0.0, 1.57], ["O", 0.0, -2.06, -0.02], ["O", 0.0, 2.06, -0.03], ["O", 2.05, 0.0, -0.83], ["O", -2.06, 0.0, -0.83], ["Si", 0.0, 0.0, 2.63], ["O", 0.0, -1.33, -2.56], ["O", 0.0, 1.33, -2.56], ["Si", 0.0, 0.0, -3.43], ["Si", 0.0, -3.27, 1.05], ["Si", 0.0, 3.27, 1.05], ["Hf", 3.3, 0.0, 1.01], ["Hf", -3.31, 0.0, 1.02], ["Si", 3.23, 0.0, -1.93], ["Hf", 0.0, -3.23, -1.95]], "-2, not settled": [["O", 0.0, -2.2, 0.2], ["O", 0.0, 2.21, 0.2], ["O", 2.15, 0.0, -0.52], ["O", -2.16, 0.0, -0.52], ["O", 1.29, 0.0, 1.93], ["O", -1.29, 0.0, 1.93], ["O", 0.0, -1.31, -2.26], ["O", 0.0, 1.32, -2.27], ["Si", 0.0, 0.0, 2.88], ["Si", 0.0, 0.0, -3.16], ["Hf", 3.26, 0.0, 1.32], ["Hf", -3.26, 0.0, 1.32], ["Si", 0.0, -3.33, 1.33], ["Si", 0.0, 3.33, 1.33], ["Hf", 0.0, -3.24, -1.64], ["Hf", 0.0, 3.25, -1.64]], "-3": [["O", 2.2, 0.05, 0.01], ["O", -2.2, 0.06, 0.01], ["O", 0.0, -2.15, 0.73], ["O", 0.0, -1.37, -1.89], ["O", 0.0, 2.26, 0.73], ["O", 0.0, 1.52, -1.87], ["Si", 0.0, 0.08, -2.6], ["O", -1.34, 0.06, 2.51], ["O", 1.34, 0.06, 2.51], ["Si", 0.0, 0.06, 3.37], ["Hf", 0.0, -3.2, -1.11], ["Hf", 0.0, 3.33, -1.08], ["Si", 3.33, 0.06, -1.12], ["Si", -3.33, 0.06, -1.12], ["Hf", 3.22, 0.06, 1.84], ["Hf", -3.22, 0.06, 1.85]], "-4": [["O", 0.0, -1.94, 1.02], ["O", 2.18, 0.21, 0.27], ["O", -2.18, 0.21, 0.27], ["Si", 0.0, 0.14, -2.28], ["O", 0.0, 1.67, -1.55], ["O", 0.0, 2.46, 1.01], ["O", 0.0, -1.56, -2.39], ["Hf", 0.0, -2.9, -0.83], ["O", -1.32, 0.25, 2.76], ["O", 1.32, 0.25, 2.76], ["Si", -3.32, 0.26, -0.84], ["Si", 3.32, 0.26, -0.84], ["Hf", 0.0, 3.49, -0.81], ["Si", 0.0, 0.28, 3.65], ["O", 1.23, 0.34, -3.44], ["O", 2.07, -3.0, -0.43]], "-5": [["O", 1.59, -1.27, 0.02], ["Si", 0.3, -1.83, 1.18], ["O", -1.83, 1.17, -0.64], ["O", -1.02, 1.44, 1.8], ["Hf", 0.37, -1.88, -1.7], ["O", 0.38, -0.03, -2.54], ["O", 1.68, 1.38, 1.9], ["O", 2.5, 1.31, -0.63], ["Si", 0.3, 1.34, 2.68], ["O", -1.84, -2.0, -1.42], ["O", 0.16, -3.21, 0.22], ["O", -3.04, -0.79, 0.82], ["O", -0.93, -2.05, 2.37], ["Hf", -2.92, 1.3, 1.19], ["O", 1.47, -1.97, 2.4], ["O", 0.29, 3.53, 0.09]]}}}, "notes": {"on all the methods": ["Charges from +3 to −5 were calculated, in a supercell of 96 atoms whose images lie 11.1 Å apart. There, at one mean-value k-point, away from Γ, VASP relaxed 152 defect structures with PBEsol, and then, with r²SCAN, the best at each charge that the defect held. A relaxation stops, often at its first step in the second functional, once it is predicted to gain under 4 meV more in the first or 8 meV in the second (16 after its first step), and that gain is counted. One that runs out of steps may have up to 50 meV left. The size correction (after Kumagai and Oba) uses a static permittivity of 11.6. Of the structures in PBEsol, 92 began from random distortions, at charges of +3, +2, +1, 0, −1, −2, −3, −4 and −5, and eleven of these came to no usable end. Where PBEsol left other forms near the best there, the lowest few were relaxed in r²SCAN too. Last, eight in PBEsol began from the best structure of a nearby charge. That stage found no clearly lower state that is counted. Since the first supercell's size can decide between close structures, six more of them, at charges of +1, −2, −4 and −5, were relaxed in r²SCAN in a larger one too. So was one that came of relaxing a winner's structure at a nearby charge in the first supercell, at a charge of −3. For the charge −5 such a structure lies 0.17 eV (2% of HSE06's gap) below the earlier choice there, and about level with it in the first supercell. It takes that one's place in both cells. A structure that was replaced didn't go on to the hybrids, in which it could be the lower. Afterwards the best structure was relaxed again in r²SCAN with another net moment: 2 μB at +3, 1 μB at −2 and 2 μB at −3. Such starting structures were picked by the spins that a hybrid or a second code had found in a first pass, by close d orbitals, or by the next charge's new spin. That gave a lower state, in the first supercell by 0.36 eV at −3 (from 0 to 2 μB).", "Only the nearest neighbours are listed, so longer bonds may be left out.", "Every value leaves out spin–orbit coupling, which in r²SCAN hardly changes the host's gap.", "The host was relaxed with its symmetry kept. On a coarser k-mesh that both codes took, VASP's gap with the supercell's PAW files differs from our DFT code's in HSE06 by −0.108 eV (−1.5%), and in DD-RSH-CAM by −0.195 eV (−2.2%). The conduction-band bottom is set by our DFT code's gap, so depths below it from VASP's cells would change by as much against VASP's own.", "DD-RSH-CAM's share of exact exchange comes from the electronic permittivity in r²SCAN, and wasn't made self-consistent. Fitted to the screening in the random-phase approximation on r²SCAN's bands, its inverse range is 1.49 Å⁻¹.", "The search can still miss a lower structure. In 91 settled defects of a random sample, twelve further random starting structures at each charge that they held lowered the least energy at some Fermi level by over 0.1 eV in 11, in r²SCAN's first supercell. The median of those falls was 0.4 eV (17% of the gap), and the largest 1.9 eV. Counting unstable charges too, 27 of 424 states fell by over 0.1 eV. This record's values include no such further random structures.", "To scale any error here, 0.1 eV is 1.4% of this crystal's gap in HSE06. The tests and other runs of ours that the methods' notes cite mostly used earlier builds of the programs."], "on r²SCAN": ["At a charge of +3, HSE06's search found another spin lower, by up to 0.23 eV. That may not have been run or counted in r²SCAN, so its energy there may be too high, and a level wrong or missing.", "Aligned by the mean electrostatic potential, HSE06's valence-band top lies 0.82 eV below r²SCAN's, and its conduction-band bottom 0.48 eV above r²SCAN's, whose gap is 5.95 eV with the supercell's settings. Unless it is said below, a deep level stays put while those edges move, so its depth changes by that edge's shift.", "With r²SCAN, VASP also relaxed the states that are stable or nearly so in a larger supercell, of 252 atoms whose images lie 14.5 Å apart, and corrected them likewise. That changed their energies by −0.02 eV at +2, −0.01 eV at +1, 0.00 eV at 0, +0.01 eV at −1, +0.05 eV at −2, +0.02 eV at −3, +0.10 eV at −4 and −0.06 eV at −5. The results include those changes, while the structures and the relaxation that follows a capture are the first cell's. Any other charge takes the change of the nearest one that was repeated, or of that one's earlier structure where the larger cell chose another. A still larger cell might move (−4/−5) by up to as much again, either way.", "At a charge of −1, it has 6 O at 2.01 to 2.22 Å, where Hf had 8 O at 2.12 to 2.26 Å (of which 2 O are now 2.88 Å away), and lies 0.4 Å off the site. At a charge of −2, with three unpaired electrons and 84% of the atoms' spin on one Rh, it has 8 O at 2.21 to 2.62 Å, where Hf had 8 O at 2.12 to 2.26 Å. At a charge of +1, with two unpaired electrons and 56% of the atoms' spin on one Rh, it has 6 O at 2.00 to 2.09 Å, where Hf had 8 O at 2.12 to 2.26 Å (of which 2 O are now 2.68 to 2.74 Å away), and lies 0.3 Å off the site. At a charge of −3, with two unpaired electrons and 88% of the atoms' spin on one Rh, it has 6 O at 2.20 to 2.41 Å and 1 Si at 2.60 Å, where Hf had 8 O at 2.12 to 2.26 Å (of which 2 O are now 2.85 Å away), and lies 0.4 Å off the site.", "At a charge of +3 it or the atoms near it can rearrange, but the best such structure that was found misses being stable by 0.31 eV where it comes nearest: it has 6 O at 1.93 to 2.14 Å, where Hf had 8 O at 2.12 to 2.26 Å (of which 2 O are now 2.77 to 2.95 Å away), and lies 0.5 Å off the site, and one O atom has moved 1.0 Å off its site, and two O have formed a bond of 1.50 Å.", "At a charge of 0 the defect can capture an electron from the conduction-band bottom, which frees 5.21 eV. The atoms then move, by 1.2 amu^½ Å in mass-weighted distance, and give 0.73 eV to phonons, so the emission peaks at 4.48 eV. Of that relaxation, 0.36 eV is the correction for the cell's size, mostly for the ions' polarisation beyond it. The motion and its forces are only those within the cell. By the forces that set off that motion, the phonons' mean energy is 93 meV, and so the Huang–Rhys factor is 7.8. That makes the band 0.62 eV wide at half its height in the cold, and 0.63 eV at 300 K. The two states' parabolas cross 6.8 eV up, which is the classical barrier to capture without light. Any error in HSE06's gap passes into these energies. Stiff modes rule the phonons' mean energy, so the Huang–Rhys factor is a lower bound. This isn't the light of a transition within Rh's own d or f shells, which wasn't calculated. The electron is taken from its band's edge, though by this method it first traps itself in this crystal, by 0.55 eV, which would lower the zero-phonon line by as much. In our tests of an earlier version of this method in GaN, emission peaks were 0.15 to 0.9 eV too low, or 4 to 26% of its gap.", "At a charge of +1 at least one starting structure didn't settle, or moved atoms too far out for this cell, and is left out. Where Rh has a partly filled d or f shell, its levels are less sure, since r²SCAN misplaces such a shell. The spin isn't settled, since in the first supercell, with one unpaired electron the charge of −2 lies only about 0.02 eV higher than with three. At a charge of −5 the correction for the cell's size is 3.5 eV. It takes the charge as a point, and hasn't been tested here at so high a charge, so what rests on that state is less sure than usual. The search stops at a charge of −5, though the defect may have room for more electrons. So a level may be missing, and the formation energy too high where the Fermi level is high.", "O₂ is taken as no richer than at 1000 K and 1 bar, and all else is at 0 K. With the Fermi level less than 2.29 eV below the conduction-band bottom its energy is below zero, so it would form until it had pushed the Fermi level back.", "The size correction reaches 3.5 eV in the first supercell, so the energy at a charge of −4 and −5 is less sure. The level (+2/+1) lies inside r²SCAN's own valence band, and would leave the gap if it moved with that edge to HSE06's. By this method, the last electron at a charge of −5 is bound hardly more deeply, if at all, than one that traps itself in the perfect crystal, which gains 0.55 eV with its self-interaction avoided. So it may belong or pass to the host, and that charge may not be stable. The charge −4 is stable by only 0.07 eV, which is within this method's error, so it may not be stable at all. Its structure at a charge of +2, −4 and −5 isn't described here, and may differ by bonds that are broken or made. HSE06 often makes so wide a gap too narrow, by a few tenths of an eV or, in the widest, by over 2 eV, so levels may lie further from one edge or both than is given, and one just inside the true gap may be missed. The edges' error also passes into the formation energies of charged states, and of those with a shallow or localised carrier.", "The chemical potentials rest on energies at 0 K in r²SCAN, by our DFT code, of the elements, the host and any competing phases, each relaxed within its symmetry and searched for lower magnetic states in small cells. Those phases were picked from lists of known and predicted crystals by earlier calculations and learned potentials' estimates, so one may have been missed. Unmeasured cells that seem to be only the host with a little of the guest weren't counted.", "The formation energy depends only on the difference between the two chemical potentials, and other pairs may give the same."], "on HSE06": ["Our DFT code then relaxed the perfect cell and 14 of the defect's structures in HSE06, on the same lattice. The perfect cell's atoms moved by up to 0.01 Å, which gained 0.07 eV, and the defect's structures were given the same moves beforehand. The valence-band top and the gap of 7.24 eV are HSE06's by our DFT code for the crystal's own cell, whose atoms were relaxed likewise, but on a k-mesh and with its symmetry kept. That hardly changed the gap.", "At each structure's end our DFT code searched for a lower electronic state, with the net spin free. The atoms were held in that search, so it can miss a state that is lower only once they have moved. At a charge of +3 the state that counts is that search's, with two unpaired electrons, and lies 0.23 eV below the state with no net spin from which the search began, which is part of its gain on relaxing.", "At a charge of +2 the defect was also relaxed from the structure and spin that it has in DD-RSH-CAM, which gave no clearly lower state that it holds tightly.", "With r²SCAN, VASP also relaxed the states that are stable or nearly so in a larger supercell, of 252 atoms whose images lie 14.5 Å apart, and corrected them likewise. That changed their energies by −0.02 eV at +2, −0.01 eV at +1, 0.00 eV at 0, +0.01 eV at −1, +0.05 eV at −2, +0.02 eV at −3, +0.10 eV at −4 and −0.06 eV at −5. HSE06 wasn't run in that cell, and its energies at those charges are given the same changes. A still larger cell might move a level by up to as much again, either way. Any other charge takes the change of the nearest one that was repeated, or of that one's earlier structure where the larger cell chose another.", "As the Fermi level rises through the gap, the defect's charge goes from +3 to +1, then 0, then −1, then −2, then −3, then −4, then −5. (+3/+1) lies 0.38 eV above the valence-band top and 6.87 eV below the conduction-band bottom. It takes more than one electron at once, but there the charge +2 lies 0.02 eV higher, so near that a negative U isn't shown. (+1/0) lies 0.64 eV above the valence-band top and 6.61 eV below the conduction-band bottom. (0/−1) lies 1.74 eV above the valence-band top and 5.51 eV below the conduction-band bottom. (−1/−2) lies 4.24 eV above the valence-band top and 3.01 eV below the conduction-band bottom. (−2/−3) lies 5.73 eV above the valence-band top and 1.52 eV below the conduction-band bottom. (−3/−4) lies 6.76 eV above the valence-band top and 0.48 eV below the conduction-band bottom. (−4/−5) lies 6.77 eV above the valence-band top and 0.48 eV below the conduction-band bottom.", "At a charge of −1, it has 6 O at 1.98 to 2.23 Å, where Hf had 8 O at 2.12 to 2.26 Å (of which 2 O are now 2.89 Å away), and lies 0.5 Å off the site. At a charge of −2, with one unpaired electron and 81% of the atoms' spin on one Rh, it has 6 O at 2.06 to 2.27 Å, where Hf had 8 O at 2.12 to 2.26 Å (of which 2 O are now 2.83 Å away), and lies 0.4 Å off the site. At a charge of +1, with two unpaired electrons and 57% of the atoms' spin on one Rh, it has 6 O at 1.96 to 2.08 Å, where Hf had 8 O at 2.12 to 2.26 Å (of which 2 O are now 2.66 to 2.78 Å away), and lies 0.4 Å off the site. At a charge of −3, with two unpaired electrons and 86% of the atoms' spin on one Rh, it has 6 O at 2.21 to 2.35 Å and 1 Si at 2.59 Å, where Hf had 8 O at 2.12 to 2.26 Å (of which 2 O are now 2.88 Å away), and lies 0.4 Å off the site.", "The defect's own relaxation in HSE06 gained 0.43 eV at +3, 0.11 eV at +2, 0.09 eV at +1, 0.06 eV at 0, 0.04 eV at −1, 0.03 eV at −2, 0.07 eV at −3, 0.02 eV at −4 and 0.03 eV at −5.", "At a charge of −2 the defect can capture a hole from the valence-band top, which frees 4.24 eV. The atoms then move, by 1.9 amu^½ Å in mass-weighted distance, and give 1.38 eV to phonons, so the emission peaks at 2.85 eV. Of that relaxation, 0.34 eV is the correction for the cell's size, mostly for the ions' polarisation beyond it. The motion and its forces are only those within the cell. By the forces that set off that motion, the phonons' mean energy is 66 meV, and so the Huang–Rhys factor is 21. That makes the band 0.71 eV wide at half its height in the cold, and 0.77 eV at 300 K. The two states' parabolas cross 1.5 eV up, which is the classical barrier to capture without light. Any error in HSE06's gap passes into these energies. Stiff modes rule the phonons' mean energy, so the Huang–Rhys factor is a lower bound. This isn't the light of a transition within Rh's own d or f shells, which wasn't calculated. This hybrid's light, as it's calculated here, wasn't checked against measurement.", "At a charge of +1 at least one starting structure didn't settle, or moved atoms too far out for this cell, and is left out. Where Rh has a partly filled d or f shell, its levels are less sure, since its starting structures and spins come from semilocal functionals, and a hybrid too can misplace such a shell. At a charge of −5 the correction for the cell's size is 4.3 eV. It takes the charge as a point, and hasn't been tested here at so high a charge, so what rests on that state is less sure than usual. The search stops at a charge of −5, though the defect may have room for more electrons. So a level may be missing where the Fermi level is high.", "The charge −4 is stable by only 0.01 eV, which is within this method's error, so it may not be stable at all. In the study in r²SCAN, the last hole at a charge of +3 is bound hardly more deeply, if at all, than one that traps itself in the perfect crystal, which gains 0.36 eV with its self-interaction avoided. So it may belong or pass to the host, and that charge may not be stable. In the study in r²SCAN, the last electron at a charge of −5 is bound hardly more deeply, if at all, than one that traps itself in the perfect crystal, which gains 0.55 eV with its self-interaction avoided. So it may belong or pass to the host, and that charge may not be stable. HSE06 often makes so wide a gap too narrow, by a few tenths of an eV or, in the widest, by over 2 eV, so levels may lie further from one edge or both than is given, and one just inside the true gap may be missed.", "At a charge of +3, some of the holes are in a bond between the host's own O atoms. In HSE06 the lowest such bond that we found in the perfect crystal, calculated likewise, has its own level (+2/0) 0.07 eV below the valence-band top. To move two of the defect's holes into one far away would cost 0.83 eV at +3 (by that bond's energy in the first supercell)."], "on DD-RSH-CAM": ["Our DFT code then relaxed the perfect cell and 15 of the defect's structures in DD-RSH-CAM, on the same lattice. The perfect cell's atoms moved by up to 0.01 Å, which gained 0.30 eV, and the defect's structures were given the same moves beforehand. The valence-band top and the gap of 8.89 eV are DD-RSH-CAM's by our DFT code for the crystal's own cell, whose atoms were relaxed likewise, but on a k-mesh and with its symmetry kept. That narrowed the gap by 0.03 eV. DD-RSH-CAM's share of exact exchange falls from 100% at short range to 27% at long range, which is the inverse of the crystal's electronic permittivity, and is half way between at 0.3 Å. Where a band edge is made of d levels whose shell isn't full, DD-RSH-CAM's gap can be far too wide: by 1 to 3 eV in the monoxides from MnO to NiO (Liu et al., 2020, J. Phys.: Condens. Matter 32, 015502). In our tests it is 0.7 eV too wide in TiO₂, whose shell is empty, and in LiCoO₂, whose cobalt has no moment, it is 6.5 eV where HSE06 gives 4.2.", "At each structure's end our DFT code searched for a lower electronic state, with the net spin free. The atoms were held in that search, so it can miss a state that is lower only once they have moved. At a charge of +3 the state that counts is that search's, with two unpaired electrons, and lies 0.50 eV below the state with no net spin from which the search began, which is part of its gain on relaxing.", "At a charge of +2 the defect was also relaxed from the structure and spin that it has in HSE06, which gave no clearly lower state that it holds tightly. At a charge of −2 the defect was also relaxed from the structure and spin that it has in HSE06, which gave no clearly lower state that it holds tightly.", "With r²SCAN, VASP also relaxed the states that are stable or nearly so in a larger supercell, of 252 atoms whose images lie 14.5 Å apart, and corrected them likewise. That changed their energies by −0.02 eV at +2, −0.01 eV at +1, 0.00 eV at 0, +0.01 eV at −1, +0.05 eV at −2, +0.02 eV at −3, +0.10 eV at −4 and −0.06 eV at −5. DD-RSH-CAM wasn't run in that cell, and its energies at those charges are given the same changes. A still larger cell might move a level by up to as much again, either way. Any other charge takes the change of the nearest one that was repeated, or of that one's earlier structure where the larger cell chose another.", "As the Fermi level rises through the gap, the defect's charge goes from +3 to +2, then 0, then −1, then −2, then −3, then −5. (+3/+2) lies 1.30 eV above the valence-band top and 7.59 eV below the conduction-band bottom. (+2/0) lies 1.44 eV above the valence-band top and 7.45 eV below the conduction-band bottom. It takes more than one electron at once (negative U), and there the charge +1 lies 0.34 eV higher. (0/−1) lies 2.37 eV above the valence-band top and 6.53 eV below the conduction-band bottom. (−1/−2) lies 4.53 eV above the valence-band top and 4.37 eV below the conduction-band bottom. (−2/−3) lies 6.98 eV above the valence-band top and 1.92 eV below the conduction-band bottom. (−3/−5) lies 8.33 eV above the valence-band top and 0.56 eV below the conduction-band bottom. It takes more than one electron at once (negative U), and there the charge −4 lies 0.32 eV higher.", "That puts (+2/+1) 6.62 eV, (+1/0) 6.12 eV, (0/−1) 5.21 eV, (−1/−2) 2.97 eV, (−2/−3) 1.60 eV, (−3/−4) 0.77 eV and (−4/−5) 0.63 eV below HSE06's conduction-band bottom.", "At a charge of −1, it has 6 O at 1.97 to 2.25 Å, where Hf had 8 O at 2.13 to 2.26 Å (of which 2 O are now 2.89 Å away), and lies 0.5 Å off the site. At a charge of 0, with one unpaired electron and 78% of the atoms' spin on one Rh, it has 6 O at 1.92 to 2.22 Å, where Hf had 8 O at 2.13 to 2.26 Å (of which 2 O are now 2.90 Å away), and lies 0.5 Å off the site. At a charge of −2, with three unpaired electrons and 85% of the atoms' spin on one Rh, it has 7 O at 2.16 to 2.43 Å, where Hf had 8 O at 2.13 to 2.26 Å (of which 1 O is now 2.69 Å away). At a charge of −3, with two unpaired electrons and 88% of the atoms' spin on one Rh, it has 6 O at 2.24 to 2.37 Å and 1 Si at 2.69 Å, where Hf had 8 O at 2.13 to 2.26 Å (of which 2 O are now 2.84 Å away), and lies 0.3 Å off the site. At a charge of +2, with three unpaired electrons and 80% of the atoms' spin on two O and one Rh, it has 6 O at 1.92 to 2.16 Å, where Hf had 8 O at 2.13 to 2.26 Å (of which 2 O are now 2.89 Å away), and lies 0.5 Å off the site.", "The defect's own relaxation in DD-RSH-CAM gained 0.95 eV at +3, 0.54 eV at +2, 0.19 eV at +1, 0.12 eV at 0, 0.06 eV at −1, 0.08 eV at −2, 0.12 eV at −3, 0.05 eV at −4 and 0.05 eV at −5.", "At a charge of 0 the defect can capture an electron from the conduction-band bottom, which frees 6.53 eV. The atoms then move, by 1.4 amu^½ Å in mass-weighted distance, and give 0.90 eV to phonons, so the emission peaks at 5.63 eV. Of that relaxation, 0.38 eV is the correction for the cell's size, mostly for the ions' polarisation beyond it. The motion and its forces are only those within the cell. By the forces that set off that motion, the phonons' mean energy is 99 meV, and so the Huang–Rhys factor is 9.0. That makes the band 0.70 eV wide at half its height in the cold, and 0.72 eV at 300 K. The two states' parabolas cross 8.9 eV up, which is the classical barrier to capture without light. Any error in DD-RSH-CAM's gap passes into these energies. Stiff modes rule the phonons' mean energy, so the Huang–Rhys factor is a lower bound. This isn't the light of a transition within Rh's own d or f shells, which wasn't calculated. This hybrid's light, as it's calculated here, wasn't checked against measurement.", "At a charge of +1 at least one starting structure didn't settle, or moved atoms too far out for this cell, and is left out. Where Rh has a partly filled d or f shell, its levels are less sure, since its starting structures and spins come from semilocal functionals, and a hybrid too can misplace such a shell. At a charge of −5 the correction for the cell's size is 4.3 eV. It takes the charge as a point, and hasn't been tested here at so high a charge, so what rests on that state is less sure than usual. The search stops at a charge of −5, though the defect may have room for more electrons. So a level may be missing where the Fermi level is high.", "In the study in r²SCAN, the last hole at a charge of +3 is bound hardly more deeply, if at all, than one that traps itself in the perfect crystal, which gains 0.36 eV with its self-interaction avoided. So it may belong or pass to the host, and that charge may not be stable. In the study in r²SCAN, the last electron at a charge of −5 is bound hardly more deeply, if at all, than one that traps itself in the perfect crystal, which gains 0.55 eV with its self-interaction avoided. So it may belong or pass to the host, and that charge may not be stable.", "The search can miss holes that are trapped on separate anions, and the hybrid was given a further start for them only where its notes say so, on one choice of atoms. So a state with several holes may lie lower than any here, by some tenths of an eV or more, which would move or add levels on the valence band's side.", "At a charge of +3, some of the holes are in a bond between the host's own O atoms. In DD-RSH-CAM the lowest such bond that we found in the perfect crystal, calculated likewise, has its own level (+2/0) 0.98 eV above the valence-band top. To move two of the defect's holes into one far away would cost 1.04 eV at +3 (by that bond's energy in the first supercell).", "No charge more positive than +3 was calculated, though it may reach one, so a level may be missing, and the formation energy too high."]}, "run_times": ["HSE06 single point, with a search for lower states, in our DFT code, 2 runs (96 atoms): 339 to 658 s each on 8 vCPUs (AMD EPYC).", "HSE06 relaxation, with a search for lower states, in our DFT code, 15 runs (96 atoms): 410 to 6,137 s each on 8 vCPUs (AMD EPYC, Intel Xeon).", "HSE06 band edges of the host in our DFT code (12 atoms): 18 s on 16 vCPUs (AMD EPYC).", "HSE06 relaxation of the host's own cell in our DFT code (12 atoms): 39 s on 8 vCPUs (AMD EPYC).", "HSE06 band edges of the host in our DFT code (12 atoms): 88 s on 8 vCPUs (Intel Xeon).", "DD-RSH-CAM single point, with a search for lower states, in our DFT code, 2 runs (96 atoms): 408 to 839 s each on 8 vCPUs (AMD EPYC).", "DD-RSH-CAM relaxation, with a search for lower states, in our DFT code, 16 runs (96 atoms): 620 to 15,294 s each on 8 vCPUs (AMD EPYC, Intel Xeon).", "DD-RSH-CAM band edges of the host in our DFT code (12 atoms): 33 s on 16 vCPUs (AMD EPYC).", "DD-RSH-CAM relaxation of the host's own cell in our DFT code (12 atoms): 637 s on 8 vCPUs (Intel Xeon).", "DD-RSH-CAM band edges of the host in our DFT code (12 atoms): 148 s on 8 vCPUs (Intel Xeon).", "HSE06 single point of a reference in our DFT code, 2 runs (1 to 2 atoms): 18 to 61 s each on 8 vCPUs (AMD EPYC).", "r²SCAN single point, with a search for lower states, in our DFT code, 9 runs (96 atoms): 58 to 469 s each on 8 vCPUs (AMD EPYC, Intel Xeon).", "r²SCAN single point of a reference in our DFT code, 2 runs (1 to 2 atoms): 3 to 7 s each on 8 vCPUs (AMD EPYC).", "G₀W₀ of the host in our DFT code (12 atoms): 10 s on 16 vCPUs (AMD EPYC).", "G₀W₀ of a doped supercell in our DFT code, 2 runs (96 atoms): 70 to 99 s each on 16 vCPUs (AMD EPYC)."]}